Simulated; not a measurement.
{"formula": "Cs2IF7", "space_group": "C2/c", "property": "effective masses", "method": {"name": "r²SCAN without spin–orbit coupling or phonons, as the bare bands' conductivity masses, averaged over each edge's carriers at 300 K", "program": "The DFT code and BoltzTraP2 26.3.1"}, "notes": ["A carrier's mass is the harmonic mean over directions.", "The distance to the next band is the least at one k-point, among the states within 0.1 eV of the edge.", "Spin–orbit coupling on its heavy atoms can change the masses markedly.", "Coordinates of k are in the reciprocal axes of the conventional cell.", "The remaining notes are on the crystal's structure and ground state.", "The gap of a halide in r²SCAN is typically 25 to 35% too narrow, by our tests.", "With spin–orbit coupling a gap in r²SCAN is usually too narrow, so it needn't be nearer the real one than the gap without."], "caution": "Some of these results are doubtful; see the notes after them.", "values": {"electron_mass_mₑ": 5.4, "electron_masses_by_direction_mₑ": {"along c": 2.4, "along b": 9.4, "normal to the bc plane": 27}, "electron_density_of_states_mass_mₑ": 5.9, "effective_density_of_conduction_states_at_300_K_per_cm3": 3.6e+20, "conduction_bottom_at": "Γ", "distance_to_the_next_conduction_band_eV": 0.14, "hole_mass_mₑ": 20, "hole_masses_by_direction_mₑ": {"along b": 13, "at 19° from c": 23, "at 19° from the normal to the bc plane": 35}, "hole_density_of_states_mass_mₑ": 23, "effective_density_of_valence_states_at_300_K_per_cm3": 2.8e+21, "valence_top_at": "zone-boundary point k = (1, 0, 0)", "distance_to_the_next_valence_band_eV": 0.0}, "structure": {"cell": {"a": 15.366, "b": 6.996, "c": 9.557, "beta": 131.59}, "sites": [["Cs", "8f", 0.1709, 0.0275, 0.2431], ["I", "4e", 0, 0.5428, 0.25], ["F", "4e", 0, 0.8298, 0.25], ["F", "8f", 0.0742, 0.3806, 1.0115], ["F", "8f", 0.1051, 0.2963, 0.4157], ["F", "8f", 0.154, 0.3948, 0.8229]], "relaxed_in": "r²SCAN", "starting_structure": "a calculated one from the Alexandria database"}, "ground_state": {"method": "r²SCAN", "program": "dft", "energy_above_hull_meV_per_atom": 0, "magnetic_order": "none"}, "notes_on_the_results": {"notes": ["The remaining notes are on the crystal's structure and ground state.", "The crystal's relaxation moved far from the starting structure."], "on_the_method": {"known_error": "We have no test on bands as narrow as its electrons' and holes', whose masses depend strongly on the functional, and whose real carriers often hop as small polarons."}}, "run_times": {"this_property": ["r²SCAN single point with band energies, 5 runs (20 atoms, 30 k-points): from 17 s (bands at 44 k-points) to 78 s (bands at 320 k-points) on 16 vCPUs (Intel Xeon), summing to 4.2 min.", "BoltzTraP2, band interpolation and Boltzmann transport (20 atoms, 4 bands, 479 irreducible k-points): 6 s on 4 vCPUs (AMD EPYC).", "Together these used 67 vCPU-minutes."]}}